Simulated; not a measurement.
{"formula": "K2LiCoF6", "space_group": "Immm", "property": "magnetic ground state among collinear orders", "method": {"name": "r²SCAN+U (U = 2.3 eV on Co)", "program": "dft", "known_error": "On oxides and halides with a U in our tests, it told rightly whether a magnet has a net moment or is an antiferromagnet in 158 of 184, missed measured ordered moments by 0.3 μB on average, and gave an order to 10 of 11 that really have none. Its competing phases and elements may have used any of our builds. Put on one zero, their energies agreed within 0.13 meV per atom in nine of ten, but about one magnetic run in fifty ended in another state."}, "notes": ["The moments are spins alone, and a site's is that within a sphere whose radius is about 0.4 of its atom's shortest bond.", "A label such as F2 counts that element's sites, in the structure's order.", "In our tests on five chlorides and bromides, the gap in r²SCAN with a U was up to 1.5 eV too narrow. We have tested no fluoride, whose gap may be several eV too narrow.", "With a U, an order of the d orbitals can distort a crystal far more than it really does."], "caution": "Some of these results are doubtful; see the notes after them.", "structure": {"cell": {"a": 5.573, "b": 5.639, "c": 7.98}, "sites": [["K", "4i", 0, 0, 0.2506], ["Li", "2b", 0, 0.5, 0.5], ["Co", "2d", 0.5, 0, 0.5], ["F", "4j", 0.5, 0, 0.256], ["F", "8n", 0.2389, 0.2575, 0]], "relaxed_in": "r²SCAN+U (U = 2.3 eV on Co)", "starting_structure": "a calculated one from the Materials Project"}, "values": {"magnetic_order": "antiferromagnetic", "kind_of_order_is_decided_in_this_method": true, "net_moment_μB_per_formula_unit": 0.0, "site_moments_μB": {"Co": [3.15, -3.15], "F2": [0.11, -0.11], "F1": [0.09, -0.09]}}, "ground_state": {"method": "r²SCAN+U", "program": "dft", "energy_above_hull_meV_per_atom": 0}, "notes_on_the_results": {"notes": ["The crystal's structure is within 0.1 Å of space group Fm-3m.", "The crystal's relaxation began in space group Fm-3m with 10 atoms in the primitive cell, and didn't keep that symmetry.", "Spins are parallel out to 5.57 Å, and opposed in 4/5 of the Co–Co pairs at 5.63 Å and in none at 7.93 Å. The spins form alternating (001) layers, 4.0 Å apart. In the usual cubic axes of the undistorted crystal, they are (100) layers.", "This is the lowest state found from four collinear starts. With the two compared states relaxed and with the full k-points, this state lies 1.7 meV per Co below parallel spins.", "The electrons with a U may settle in several states, and this is the lowest that a search found in this cell. The orbitals with a U have less symmetry than the starting structure, and the atoms were free to follow."]}}